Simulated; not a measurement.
{"film": "amorphous In–Ga oxide (In:Ga = 3:1)", "defect": "an oxygen vacancy", "method": "Plane-wave PAW DFT in VASP 6.6.1, with the potentials In_d, Ga_d_GW, Zn, O and H, at 450 eV, in a periodic amorphous cell of about 72 metal atoms, made self-consistent at the one k-point (¼, ¼, ¼). Each run begins with a rough one in PBEsol, which in a charged cell gives a BRMIX warning, as it starts from neutral atoms. Every run is a single point at a structure that r²SCAN relaxed in our DFT code, in a cell that a learned potential had quenched. A defect's structure is a minimum from a search about one site. It needn't be the lowest there, nor its charge the stable one. The cell has one defect for about 100 O, and a uniform background cancels any charge. Its O are matched to the perfect film's by the least movement, which also names any vacant site, and a distance from the defect is from the nearest of that site and its H. The O K edge is the absorption of X-rays by one O's 1s electron, in the dipole approximation, as the mean of three polarisations. The cell is made self-consistent, without spin, with a whole 1s electron or half of one taken from that O and from the cell, in the meta-GGA r²SCAN or LAK. With that density held, the empty levels are found at four special k-points. A line's energy is its level, plus the cost in total energy of the whole hole in the same functional, plus one constant for each method, which puts crystalline ZnO's highest peak at 537.6 eV, the median of seven published spectra, which span 1.1 eV. Lines are Gaussians, 1 eV wide at half height, and there are no vibrations or excitations of a second electron. Everything is for 528 to 548 eV. The edge is where the cross-section first reaches 0.25 Mb, the mean energy is weighted by it, and a peak is a maximum that stands out by 3% of the highest. An initial-state shift is the depth of r²SCAN's 1s level with no hole, less the mean in the perfect cell. For that, the levels of the half of the atoms that lie furthest from the defect are aligned with the perfect cell's. The O is the hydroxyl's, or at a vacancy the one within 4 Å whose level the vacancy changes most, up or down. It's compared with the O at the same site of the perfect film. A film's spectrum would be the mean over all its O. In, Ga and Zn count as bonded to O within 2.65, 2.35 and 2.5 Å, and to H within 2.45, 2.2 and 2.25, and H to O within 1.3.", "film's_making": "The film is modelled by 8 cubic, periodic and stoichiometric cells of 180 atoms, with no surface and no hydrogen of their own. A learned potential cooled each from a melt, at 10 K/ps from 1,900 to 700 K, at no pressure. r²SCAN relaxed the cells to zero pressure, though a cube keeps a shear stress of about 1 GPa, and aged them: it put a vacancy (neutral, and +2) or a proton at each O, or a hydride beside each metal atom, relaxed, undid that and relaxed again, and kept any form that was over 0.04 eV lower with no O–O or metal–metal bond. A wider search can still find lower ones. A sputtered or ALD film isn't made so, and its structure may differ.", "known_errors": "At three sites in r²SCAN with a whole hole, a 3×3×3 mesh in place of the four k-points changed the cross-section by 1% on average, and moved the edge and peaks by at most 0.1 eV, though a faint peak can come or go. No larger cell was tried, and no second code has repeated a spectrum.", "lab_check": "Six measured peaks of crystalline β-Ga₂O₃, In₂O₃ and Mg(OH)₂ were compared with our nearest ones. On the scale that we had fixed beforehand, from the highest peaks of ZnO and MgO, r²SCAN's with a whole hole were 1.0 eV off on average, or 30% of the peaks' spacing, which misses our bar of 15%. That matched different peaks of MgO, so after seeing the spectra we set the scale here on ZnO alone. On it the miss is 0.5 eV (15%) with a whole hole in either functional, which is no fresh test. Half a hole does as well on the oxides, but gives no separate first peak in the hydroxide. The heights weren't checked, and we found no measured spectrum of a film like these or of a defect.", "series": "O K edges: oxygen vacancies in amorphous In–Ga oxide (In:Ga = 3:1)", "cell": {"name": "cell 5, site 76", "atoms_with_no_defect": "In54 Ga18 O108", "side_Å": 13.21, "film's_density_g/cm³": 6.51}, "charge": "0", "metals_about_the_vacant_site_in_the_perfect_film": "In3Ga", "atoms_within_4_Å_of_the_defect_or_described_below,_by_their_numbers_in_this_cell,_xyz_in_Å": "the vacant site: 0.00 0.00 0.00; Ga 68: -1.54 -0.33 0.38; In 13: 0.65 -0.15 -1.86; In 16: 1.01 1.99 0.66; O 118: 1.93 -1.54 -0.70; In 9: 0.47 -2.62 0.32; O 103: 1.85 1.68 -1.32; O 176: -1.38 -2.26 1.18; O 79: -2.55 1.37 -0.17; O 154: 2.58 0.59 1.23; O 170: -2.54 -1.05 -1.05; O 123: -2.03 0.18 2.16; O 109: 0.48 1.54 2.65; O 106: -0.64 1.47 -2.73; O 87: 1.08 -2.06 2.43; Ga 63: 3.33 -0.85 0.30; In 21: 1.70 -0.16 3.06; O 81: -0.41 3.52 0.28; O 102: -0.66 -1.36 -3.22; In 8: -1.70 2.92 -1.36; Ga 56: -1.91 -2.35 -2.15; Ga 59: -1.28 1.57 3.11; O 98: -0.68 -3.54 -1.34", "about_this_form": ["In r²SCAN this form's highest filled level lies over the conduction edge or within 0.3 eV of it, so in a larger cell the band may take its electrons."], "O": "atom 118", "is": "the most changed O within 4 Å", "neighbours_(and_how_many_O_each_metal_has)": "Ga at 1.86 Å (4 O), In at 2.09 Å (5 O), In at 2.22 Å (5 O)", "from_the_defect_Å": 2.57, "in_the_perfect_film": "Ga at 1.85 Å (4 O), In at 2.10 Å (6 O), In at 2.24 Å (6 O)", "moved_from_there_Å": 0.16, "initial-state_shift_in_r²SCAN_eV": 0.24, "of_which_the_change_from_the_perfect_film_eV": 0.19, "absorption_in_the_perfect_film": {"cross-section_in_Mb_at_every_0.5_eV_from_528_eV": {"r²SCAN, whole hole": "0.00 0.00 0.00 0.00 0.01 0.03 0.08 0.17 0.33 0.62 0.98 1.18 1.14 0.98 0.77 0.64 0.67 0.69 0.66 0.65 0.66 0.61 0.54 0.52 0.54 0.56 0.54 0.44 0.35 0.28 0.23 0.21 0.22 0.28 0.32 0.29 0.28 0.30 0.34 0.39 0.39", "r²SCAN, half a hole": "0.00 0.00 0.00 0.00 0.02 0.05 0.11 0.19 0.33 0.53 0.80 1.05 1.22 1.15 0.91 0.76 0.81 0.86 0.87 0.91 0.90 0.76 0.68 0.70 0.73 0.75 0.67 0.55 0.42 0.33 0.27 0.26 0.31 0.36 0.34 0.31 0.31 0.34 0.39 0.41 0.42", "LAK, whole hole": "0.00 0.00 0.00 0.00 0.01 0.03 0.08 0.17 0.34 0.67 1.00 1.14 1.12 0.97 0.78 0.66 0.64 0.65 0.65 0.63 0.62 0.57 0.51 0.49 0.51 0.53 0.51 0.42 0.34 0.27 0.23 0.20 0.20 0.27 0.31 0.28 0.27 0.30 0.35 0.40 0.39"}, "peaks_in_eV_(and_Mb)": {"r²SCAN, whole hole": "533.6 (1.19), 536.4 (0.69), 540.7 (0.56), 545.0 (0.32)", "r²SCAN, half a hole": "534.1 (1.22), 537.7 (0.92), 540.4 (0.76), 544.6 (0.36)", "LAK, whole hole": "533.7 (1.15), 540.6 (0.54), 545.0 (0.31)"}, "edge_eV": {"r²SCAN, whole hole": 531.8, "r²SCAN, half a hole": 531.74, "LAK, whole hole": 531.8}, "mean_energy_eV": {"r²SCAN, whole hole": 538.04, "r²SCAN, half a hole": 538.26, "LAK, whole hole": 538.01}}, "absorption_with_the_defect": {"cross-section_in_Mb_at_every_0.5_eV_from_528_eV": {"r²SCAN, whole hole": "0.00 0.00 0.00 0.00 0.01 0.03 0.12 0.31 0.51 0.61 0.73 0.87 0.92 0.90 0.76 0.67 0.79 0.90 0.85 0.77 0.70 0.60 0.50 0.47 0.50 0.51 0.48 0.40 0.34 0.28 0.23 0.20 0.20 0.24 0.28 0.28 0.28 0.29 0.32 0.36 0.39", "r²SCAN, half a hole": "0.00 0.00 0.00 0.01 0.04 0.10 0.22 0.39 0.49 0.56 0.70 0.84 0.96 0.98 0.79 0.75 0.91 1.02 1.05 1.07 0.97 0.78 0.66 0.67 0.71 0.68 0.58 0.50 0.40 0.32 0.25 0.23 0.27 0.31 0.31 0.30 0.31 0.32 0.36 0.40 0.41", "LAK, whole hole": "0.00 0.00 0.00 0.00 0.01 0.04 0.13 0.32 0.52 0.63 0.75 0.86 0.89 0.85 0.74 0.69 0.78 0.86 0.82 0.75 0.67 0.57 0.47 0.44 0.47 0.49 0.45 0.38 0.33 0.28 0.23 0.20 0.20 0.24 0.27 0.27 0.27 0.29 0.33 0.37 0.39"}, "peaks_in_eV_(and_Mb)": {"r²SCAN, whole hole": "534.1 (0.92), 536.5 (0.90), 540.5 (0.51)", "r²SCAN, half a hole": "534.3 (1.00), 537.4 (1.07), 540.1 (0.72)", "LAK, whole hole": "534.0 (0.89), 536.5 (0.87), 540.5 (0.49)"}, "edge_eV": {"r²SCAN, whole hole": 531.37, "r²SCAN, half a hole": 531.1, "LAK, whole hole": 531.34}, "mean_energy_eV": {"r²SCAN, whole hole": 537.96, "r²SCAN, half a hole": 538.09, "LAK, whole hole": 537.94}}, "change_from_the_perfect_film_eV": {"edge": {"r²SCAN, whole hole": -0.43, "r²SCAN, half a hole": -0.64, "LAK, whole hole": -0.45}, "mean energy": {"r²SCAN, whole hole": -0.08, "r²SCAN, half a hole": -0.16, "LAK, whole hole": -0.07}}, "run_times": ["r²SCAN ground state, with core levels and field gradients, in VASP, 2 runs (179 to 180 atoms): 562 to 622 s each on 16 vCPUs (AMD EPYC, Intel Xeon).", "r²SCAN single point with a core hole, and its absorption at that density, in VASP, 2 runs (179 to 180 atoms): 2,607 to 4,005 s each on 16 vCPUs (AMD EPYC).", "r²SCAN single point with half a core hole, and its absorption at that density, in VASP, 2 runs (179 to 180 atoms): 2,568 to 3,424 s each on 16 vCPUs (AMD EPYC).", "LAK single point with a core hole, and its absorption at that density, in VASP, 2 runs (179 to 180 atoms): 1,983 to 2,422 s each on 16 vCPUs (AMD EPYC, Intel Xeon).", "LAK ground state, with core levels and field gradients, in VASP, 2 runs (179 to 180 atoms): 850 to 1,110 s each on 16 vCPUs (AMD EPYC, Intel Xeon)."]}